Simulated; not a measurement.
{"formula": "La2ZnIn3", "space_group": "Fmmm", "property": "Bader charges", "method": {"name": "r²SCAN, with Bader's analysis of the density", "program": "our DFT code", "known_error": "In our tests on over 100 crystals, our DFT code's and VASP's mean charges of an element differed by 0.01 e in the median, and by about 0.3 e at most, in perchlorates, where our DFT code's match a calculation with all the electrons."}, "notes": ["Sites are numbered by element in the order of the structure's list, and are given only where an element's atoms differ by 0.05 e or more.", "A Bader charge is not an oxidation state: in a salt it's usually smaller, and in an alloy it also counts how the atoms share the space.", "Our own script averages the atoms' charges, and gives any maximum of the density on a bond between two like atoms of a non-metal or metalloid to those atoms.", "Electrons between the atoms, as in an electride, count as an atom's unless the density has a maximum there."], "caution": "The crystal's structure or ground state is in some doubt; see the notes after the results.", "values": {"mean_charges_e": {"La": 1.33, "Zn": -0.45, "In": -0.74}, "charges_of_unlike_sites_e": {"In1": -0.78, "In2": -0.72}, "mean_basin_volumes_Å3": {"La": 25.4, "Zn": 22.5, "In": 30.1}}, "structure": {"cell": {"a": 8.058, "b": 9.684, "c": 16.771}, "sites": [["La", "8f", 0.25, 0.25, 0.25], ["La", "8g", 0.2506, 0, 0], ["Zn", "8i", 0, 0, 0.1672], ["In", "8i", 0, 0, 0.3285], ["In", "16m", 0, 0.2431, 0.0859]], "relaxed_in": "r²SCAN", "starting_structure": "a calculated one from the Alexandria database"}, "ground_state": {"method": "r²SCAN", "program": "our DFT code", "energy_above_hull_meV_per_atom": 26, "magnetic_order": "none"}, "notes_on_the_results": {"notes": ["The remaining notes are on the crystal's structure and ground state.", "Another structure of this formula, one built by analogy with a form of Sr₂ZnIn₃, in space group Cm, lies 13 meV per atom below the crystal."]}, "run_times": {"this_property": ["Our DFT code, r²SCAN single point with Bader charges (12 atoms, 252 k-points): 86 s on 4 vCPUs (Intel Xeon)."]}}